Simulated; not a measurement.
{"formula": "Tl2HgThBr6", "space_group": "R3", "property": "refractive index and optical absorption", "method": {"name": "r²SCAN+rVV10 by independent particles, moved to HSE06's gap, without excitons, local fields, phonons or spin–orbit coupling", "program": "dft", "known_error": "In our tests on 54 crystals with direct gaps over 1.2 eV, it missed the refractive index measured below the gap by 3% on average, while Abbe numbers were about a quarter too high, and absorption near the edge was often only half the measured."}, "notes": ["If p, d or f levels of Tl and Hg form a band edge, spin–orbit coupling mixes them, which can brighten a weak or forbidden transition, though not one that parity forbids.", "The onsets share the error of HSE06's gap. In our tests on ten halides of Tl or Pb, HSE06 without spin–orbit coupling missed the measured gap by 0.3 eV on average, either way.", "In our tests on five halides of Tl or Pb, HSE06's gap with the coupling was 0.4 to 1.0 eV narrower than the measured one.", "The remaining notes are on the crystal's structure and ground state.", "Without spin–orbit coupling, the gap in r²SCAN+rVV10 of a halide of Tl or Pb is typically about 10% too narrow.", "With spin–orbit coupling a gap in r²SCAN+rVV10 is usually too narrow, so it needn't be nearer the real one than the gap without."], "caution": "Some of these results are doubtful; see the notes after them.", "structure": {"cell": {"a": 7.743, "c": 23.681}, "sites": [["Tl", "3a", 0, 0, 0], ["Tl", "3a", 0, 0, 0.4675], ["Hg", "3a", 0, 0, 0.145], ["Th", "3a", 0, 0, 0.6399], ["Br", "9b", 0.007, 0.4052, 0.2368], ["Br", "9b", 0.0748, 0.7346, 0.3761]], "relaxed_in": "r²SCAN+rVV10", "starting_structure": "a calculated one from the Alexandria database"}, "values": {"refractive_index_at_long_wavelengths": 1.96, "electronic_permittivity": 3.86, "refractive_index_at_589_nm": 2.04, "refractive_index_at_589_nm_by_polarisation": {"across c": 2.01, "along c": 2.1}, "birefringence_at_long_wavelengths": 0.073, "birefringence_at_589_nm": 0.091, "abbe_number": 17, "onset_of_direct_absorption_at_1_per_μm_eV": 4.13, "onset_above_band_gap_eV": 0.11, "onset_of_direct_absorption_at_10_per_μm_eV": 4.23, "direct_absorption_at_589_nm_per_μm": 0, "efficiency_of_an_ideal_solar_cell_0.5_μm_thick_by_direct_absorption_percent": 0.0}, "ground_state": {"method": "r²SCAN+rVV10", "program": "dft", "energy_above_hull_meV_per_atom": 109, "magnetic_order": "none"}, "notes_on_the_results": {"notes": ["Every transition is moved up by 0.44 eV, which makes the least direct gap 4.13 eV, as in HSE06. The band gap in HSE06 is 4.02 eV, and without phonons nothing is absorbed between the two.", "The transition across r²SCAN+rVV10's least direct gap, at Γ, is weak: its Kane energy 2|p|²/m is 0.15 eV, as a mean over polarisations (0.00 across c and 0.45 along c). The first transition at that point whose mean Kane energy is 1 eV or more lies 0.14 eV higher. But absorption is strong just above that gap, so the transition across the least direct gap doesn't describe the edge.", "Up to 11 eV, the mean ε₂, smoothed by 0.1 eV, has peaks of 6.6 at 6.1 eV and 3.0 at 9.9 eV.", "Spin–orbit coupling, which is left out, narrows the least direct gap by 0.36 eV, and may move the onsets by as much.", "The remaining notes are on the crystal's structure and ground state.", "The crystal's relaxation moved far from the starting structure."]}, "run_times": {"this_property": ["HSE06 single point with band energies (10 atoms, 16 k-points, bands at 4 k-points): 51 s on 16 vCPUs (Intel Xeon).", "r²SCAN+rVV10 single point with independent-particle optics (10 atoms, 50 k-points, 131 bands, k·p interpolation between the k-points): 80 s on 4 vCPUs (Intel Xeon).", "r²SCAN+rVV10 single point with independent-particle optics (10 atoms, 50 k-points, 1 k-point for the optics, 44 empty bands): 71 s on 4 vCPUs (Intel Xeon).", "Together these used 24 vCPU-minutes."]}}